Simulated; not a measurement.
{"formula": "YRuF6", "space_group": "R-3", "property": "Mössbauer parameters", "of": {"nucleus": "99Ru"}, "method": {"name": "r²SCAN", "program": "dft", "known_error": "In our tests its isomer shifts missed 11 measured ones by 0.06 mm/s on average, of a range of 1.9."}, "notes": ["The parameters are for atoms at rest. Velocities are for the γ ray of 89.4 keV. The coupling is eQVzz, for the excited level's tabulated quadrupole moment Q of +231 mb (Stone, IAEA, INDC(NDS)-0833, 2021).", "The hyperfine field rests on the calculated magnetic order, leaves out its orbital and dipolar parts, which can be as large, and isn't given as a value. In our tests on two oxides, with parallel spins, it was 0.9 and 2.9 times the measured one.", "The isomer shift is against Ru metal, from the density at the nucleus by a straight line that is fitted to the measured shifts of 11 sites. Four of those are complex ions, which we calculated in salts of our own choice. We haven't compared this nucleus's calculated couplings with measured ones.", "The gradients are those of the magnetic state, whose order, uneven filling of the orbitals or slight distortion can give a site a gradient or an asymmetry that the structure's symmetry forbids.", "The gradient at Ru depends on how its open d shell is filled, which spin–orbit coupling, left out here, can change. In our tests on four salts of Fe with nearly degenerate d orbitals, the splittings were mostly 1.6 to 3 times too large.", "The remaining notes are on the crystal's structure and ground state.", "r²SCAN can choose the wrong magnetic order, or give one to a crystal that really has none."], "caution": "The crystal's structure or ground state is in some doubt; see the notes after the results.", "structure": {"cell": {"a": 5.408, "c": 14.527}, "sites": [["Y", "3a", 0, 0, 0], ["Ru", "3b", 0, 0, 0.5], ["F", "18f", -0.0511, 0.3002, 0.9133]], "relaxed_in": "r²SCAN", "starting_structure": "a calculated one from the Open Quantum Materials Database"}, "values": {"sites": {"Ru": {"isomer_shift_mm_per_s": -0.78, "quadrupole_coupling_mm_per_s": 1.61, "Vzz_1e21_V_per_m2": 20.7, "asymmetry": 0, "Vzz_axis": "along c", "contact_hyperfine_field_T": null}}}, "ground_state": {"method": "r²SCAN", "program": "dft", "energy_above_hull_meV_per_atom": 81, "magnetic_order": "ferromagnetic", "kind_of_order_is_decided_in_this_method": false}, "notes_on_the_results": {"notes": ["At Ru the calculation gives a contact hyperfine field of −25.2 T, counted as positive along the crystal's net spin moment.", "By Löwdin's projections, Ru's d orbitals hold 6.18 electrons, and dxy + dx²−y² − (dxz + dyz)/2 − dz² is +0.60, with z along the axis of Vzz. These counts move charge from anions to cations, so they compare only between sites with like neighbours, and to about 0.03 electron. A positive imbalance makes Vzz more positive, but uneven p orbitals, which aren't counted, often outweigh it.", "The remaining notes are on the crystal's structure and ground state.", "The magnetic order is undecided, since the lowest states are too close to rank with confidence.", "The gap depends on the order: in r²SCAN and on the same k-points, another state, with opposed spins and no net moment, has a gap that is 0.09 eV wider.", "Without a U, the gap in r²SCAN of a compound with moments on an open d shell can be several times too narrow.", "The ground state leaves out spin–orbit coupling, which is strong on Ru, and can change or remove the moments, and with them the order and any gap."]}, "run_times": {"this_property": ["r²SCAN single point with electric field gradients (8 atoms, 400 k-points, spin-polarised): 18 s on 4 vCPUs (AMD EPYC).", "r²SCAN single point (8 atoms, 400 k-points, spin-polarised): 25 s on 4 vCPUs (AMD EPYC).", "Together these used 2.9 vCPU-minutes."]}}